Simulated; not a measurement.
{"formula": "BaNiGa", "space_group": "P2_1/c", "property": "relaxed structure and formation energy", "method": {"name": "r²SCAN", "program": "dft", "known_error": "On alloys and other crystals with few anions or none in our tests, it missed measured formation enthalpies by 0.05 eV per atom and volumes by 1.5% on average. Its competing phases and elements may have used any of our builds. Put on one zero, their energies agreed within 0.13 meV per atom in nine of ten, but about one magnetic run in fifty ended in another state."}, "notes": ["A learned potential took the relaxation's first steps, and DFT finished it. No distortion of lower symmetry was looked for, except any that an order of spins or orbitals brings, so the crystal may be unstable against one.", "The hull is built from a list of measured and predicted phases of these elements, in the same method. Most of those were relaxed by a learned potential and then loosely by DFT, which in a few left the potential's cell as it was.", "In our tests the cohesive energies of 22 transition metals missed by 0.4 eV per atom on average, and a compound carries its elements' errors in proportion.", "The states at the Fermi level are averaged over about 0.1 eV.", "The formation energy is relative to bcc Ba, ferromagnetic fcc Ni and α-Ga."], "structure": {"cell": {"a": 6.768, "b": 6.807, "c": 7.89, "beta": 123.09}, "sites": [["Ba", "4e", 0.1867, 0.1337, 0.3938], ["Ni", "4e", 0.3937, 0.5997, 0.3402], ["Ga", "4e", 0.3443, 0.6593, 0.6108]], "relaxed_in": "r²SCAN", "before_relaxation": {"source": "a guess, made by putting other elements into another crystal's structure, and relaxing or resizing it with learned potentials", "space_group": "P2_1/c", "cell": {"a": 6.67, "b": 6.704, "c": 8.027, "beta": 122.32}, "sites": [["Ba", "4e", 0.1861, 0.1379, 0.3946], ["Ni", "4e", 0.3951, 0.6029, 0.3442], ["Ga", "4e", 0.3392, 0.6587, 0.6097]]}}, "values": {"formation_energy_eV_per_atom": -0.371, "energy_above_hull_meV_per_atom": 0, "cohesive_energy_eV_per_atom": 3.55, "band_gap_eV": 0.0, "states_at_fermi_level_per_eV_per_atom": 0.66, "unenhanced_sommerfeld_coefficient_mJ_per_K2_per_mol_of_atoms": 1.55, "density_g_per_cm3": 5.8, "volume_Å3_per_atom": 25.38, "magnetic_order": "none", "dimensions_of_bonding": 3, "is_polar": false, "nearest_neighbours_Å": {"Ni–Ga": 2.33, "Ba–Ni": 3.04}, "neighbours": {"Ba": "4 Ni at 3.04 to 3.59 Å and 7 Ga at 3.44 to 3.86 Å", "Ni": "3 Ga (1 at 2.33, 1 at 2.37 and 1 at 2.38 Å), 1 Ni at 2.51 Å and 4 Ba at 3.04 to 3.59 Å", "Ga": "3 Ni (1 at 2.33, 1 at 2.37 and 1 at 2.38 Å) and 7 Ba at 3.44 to 3.86 Å"}, "shortest_distances_of_other_pairs_Å": {"Ga–Ga": 3.97}, "lowest_mixture_of_other_formulas": [{"formula": "BaNi2Ga", "space_group": "R-3m", "share_of_atoms": 0.625, "formation_energy_eV_per_atom": -0.313, "structure_is_from": "OQMD"}, {"formula": "Ba8Ga7", "space_group": "P2_13", "share_of_atoms": 0.312, "formation_energy_eV_per_atom": -0.468, "structure_is_from": "the Materials Project"}, {"formula": "BaNi2Ga3", "space_group": "Cmcm", "share_of_atoms": 0.062, "formation_energy_eV_per_atom": -0.483, "structure_is_by_analogy": true}], "energy_above_that_mixture_meV_per_atom": 0}, "notes_on_the_results": {"notes": ["An estimate puts this formula's other structure higher. It rests on a stored DFT result in the DFT code's r²SCAN+rVV10, shifted by a fit to the scale of the DFT code's r²SCAN. Only the shift depends on a structure that a learned potential relaxed. The nearest is in space group C2/m, and is estimated to lie about 20 meV per atom higher.", "The relaxed crystal is itself among the listed phases, one built by analogy with a form of LaNiGa.", "No lower state came from starting with parallel or opposed spins."]}, "run_times": {"relaxation_and_ground_state": ["The learned potential PET-OMat, first guess at the structure, which DFT may not use (12 atoms): 10 s on 4 vCPUs (Intel Xeon).", "r²SCAN single point, 2 runs (12 atoms): 19 s (120 k-points, light settings) and 26 s (36 k-points, spin-polarised) on 4 vCPUs (Intel Xeon).", "r²SCAN single point, 9 runs: from 12 s (12 atoms, 120 k-points, spin-polarised, light settings) to 19 s (24 atoms, 60 k-points, spin-polarised, light settings) on 16 vCPUs (AMD EPYC), summing to 2.4 min.", "r²SCAN relaxation (12 atoms, 150 k-points, 7 steps): 19 s on 16 vCPUs (AMD EPYC).", "r²SCAN single point with band energies (12 atoms, 150 k-points, bands at 224 k-points): 16 s on 16 vCPUs (AMD EPYC).", "Together these used 51 vCPU-minutes."]}}